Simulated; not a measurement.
{"step": "CH3CH2I* → C2H5* + I*", "covered_by": "acac*, 3 in the cell, or 1.9 a nm²", "abbreviations": {"acac": "acetylacetonate, C5H7O2"}, "face": "Rh(111)", "about": "Part of a network of reactions for the thermal atomic layer deposition of Rh on itself. The slab was cut from the crystal at rev-vdW-DF2's lattice (a = 3.811 Å), and is 6.6 Å thick, with its lowest 50% of atoms held. In rev-vdW-DF2's tests of this slab with Cl, CO and an adatom, a finer k-mesh than the energies' moved an energy of adsorption by up to 0.01 eV (0.6%), a wider cell (where the site was the same) by 0.04 eV (2.1%), and more held layers by 0.06 eV (3.0%), where the percentages are of those energies' mean size. The clean slab has no moment in rev-vdW-DF2, but r²SCAN+rVV10 has a magnetic state that is 3 meV an atom lower, which isn't used.", "method": "Plane-wave PAW DFT in our DFT code. rev-vdW-DF2 made the structures and vibrations, from starts that learned potentials proposed, and r²SCAN+rVV10, optB88-vdW and RPBE are single points on those structures. optB88-vdW is close kin to rev-vdW-DF2, so their agreement shows little. RPBE has no dispersion, so it binds large fragments too weakly, to the slab and to each other. A star marks what is adsorbed. Energies are electronic, with no zero-point energy unless they say so. PET-MAD ran with D3 dispersion. The slab is Rh100, with its lowest 50 atoms held, in a cell of 1.57 nm² by 25 Å, with a dipole correction. Its k-mesh is 2×2 shifted for structures and 3×3 for energies, which are extrapolated from a Gaussian smearing of 0.2 eV. Each energy had a search for lower electronic states. rev-vdW-DF2's also tested for a magnet, and the other methods have spin only where it found one. In a bond or a structure the slab's atoms are marked (s) and the layer's (l), and z is from the slab's highest atom under the layer alone. Atoms count as bonded within 1.22 times the sum of their covalent radii plus 0.1 Å, and hollows of different stacking aren't told apart. Wavenumbers are with the slab held still, so by the reduced mass the stretch of a bond to one of its atoms is too low, by up to about half where that atom is much the lighter. The layer is held still too, so the stretch of a heavy atom's bond to one of its light atoms can be several times too low. The layer's copies are spectators, and whatever the equation names is added to them. Every structure has that same count, which stay whole on the slab but are arranged anew, and its energy is taken against the layer alone, as its own search arranged it, which needn't be the lowest way. What is added can squeeze the spectators into the rest of a small cell, which can cost more than on a wide face at this coverage. Only a metal atom that is added, bare or in a complex, may bond to spectators, and not if one of its ligands is their like. Any other bond to one counts as another species, and so as another step. Whether such a layer would form, or last at a process's temperature, isn't tested here. Each reactant and product is at its lowest found, in a cell of its own with the whole layer.", "the_layer_alone_in_rev-vdW-DF2": {"copies_by_their_bonds": {"C to 1 Rh (×3); O to 1 Rh; O to 2 Rh": 3}}, "search": "The learned potential PET-MAD began 18 scans and 40 guesses with the bonds half made, tried tops in 112 further arrangements of the spectators, and refined the lowest. DFT tried 3 of its lowest paths, and a lower one may exist. Moves between sites, of the spectators too, are taken to be faster than the step.", "known_errors": ["Against 15 barriers of small molecules on Ru, Rh, Ir and NiAl, derived from measurements (three are those of functionals that match molecular beams, one of them RPBE), the mean absolute error was 0.41 eV (46% of the mean size) in rev-vdW-DF2, 0.50 (55%) in r²SCAN+rVV10, 0.35 (39%) in optB88-vdW and 0.16 (18%) in RPBE. On average rev-vdW-DF2 put the 7 from the gas 0.56 eV (77%) too low, the 5 splittings on the surface 0.29 eV (31%) too low and the 3 recombinations 0.28 eV (22%) too high. In rev-vdW-DF2, 29 differences between them of over 0.2 eV (0.87 on average) were 58% off, and 86% had the right sign. So rev-vdW-DF2 missed our pass mark (0.2 eV and 25%, with differences under 50% off and 85% right in sign). RPBE met it. Trends between faces are barely tested. No measured case had a halogen, a precursor or a large ligand, or was on Mo or a silicide.", "That check is of clean faces. Among spectators only two values were checked, water's binding among O on Ru and CO's barrier to burning among O on Rh (with 0.44 of a layer, against the measured 0.5), and the mean absolute error was 0.18 eV (20% of the mean size) in rev-vdW-DF2, 0.33 (37%) in r²SCAN+rVV10, 0.18 (21%) in optB88-vdW and 0.27 (30%) in RPBE. These are too few for a pass.", "A lower arrangement may exist. A fragment that is no step's reactant has seldom had such a start.", "Of 161 random states and tops on covered faces, a search twice as long from another seed found one lower by over 0.1 eV for 29 (18%), by 1.12 eV at most, and only a higher one for 25. It found one for 1 of the 2 that had none.", "In 14 random cases with no spin in the narrower cells, VASP's r²SCAN+rVV10 gave the saddles' heights over their two ends within 0.008 eV of this program's on average (1.0% of their mean size), and 0.04 eV at worst."], "outcome": "The top is a saddle that was converged on DFT's forces, with a negative curvature along its mode. DFT relaxations from its two sides gave the structures before and after it. Those could stop at 0.05 eV/Å, so either may be a shelf and no true minimum.", "top_above_the_reactants_eV": {"covered": {"rev-vdW-DF2": 0.4, "r²SCAN+rVV10": 0.37, "optB88-vdW": 0.46, "RPBE": 0.66, "range": "0.29 eV, 61% of their mean size (0.09 eV without RPBE)"}, "clean": {"rev-vdW-DF2": 0.39, "r²SCAN+rVV10": 0.39, "optB88-vdW": 0.4, "RPBE": 0.54}}, "top_above_the_free_molecule_eV": {"covered": {"rev-vdW-DF2": -0.74, "r²SCAN+rVV10": -0.97, "optB88-vdW": -0.77, "RPBE": 0.88, "range": "1.85 eV, 220% of their mean size (0.23 eV without RPBE)", "signs": "differ, but only by RPBE's"}, "clean": {"rev-vdW-DF2": -0.95, "r²SCAN+rVV10": -1.18, "optB88-vdW": -0.92, "RPBE": 0.22}}, "top_above_the_products_eV": {"covered": {"rev-vdW-DF2": 1.84, "r²SCAN+rVV10": 2.02, "optB88-vdW": 1.87, "RPBE": 1.75, "range": "0.27 eV, 14% of their mean size (0.18 eV without RPBE)"}, "clean": {"rev-vdW-DF2": 1.6, "r²SCAN+rVV10": 1.79, "optB88-vdW": 1.61, "RPBE": 1.55}}, "reaction_energy_eV": {"covered": {"rev-vdW-DF2": -1.44, "r²SCAN+rVV10": -1.65, "optB88-vdW": -1.41, "RPBE": -1.09, "range": "0.56 eV, 40% of their mean size (0.24 eV without RPBE)", "signs": "agree"}, "clean": {"rev-vdW-DF2": -1.21, "r²SCAN+rVV10": -1.4, "optB88-vdW": -1.21, "RPBE": -1.01}}, "rise_of_the_top_from_the_clean_face_eV": {"rev-vdW-DF2": 0.2, "r²SCAN+rVV10": 0.21, "optB88-vdW": 0.15, "RPBE": 0.66, "range": "0.51 eV, 167% of their mean size (0.06 eV without RPBE)", "signs": "agree"}, "rates": {"about": "By transition-state theory, at kT/h over the highest in free energy of the top and the two sides, with no tunnelling, diffusion or count of equivalent paths. Where two fragments meet, a constant is per site, and is to be multiplied by both coverages. The adsorbate's atoms vibrate harmonically on a rigid slab, with imaginary modes and those under 50 cm⁻¹ raised to that, which understates the entropy of what is loosely bound. They leave out the layer's own vibrations and the entropy of its arrangements.", "°C": [200, 300, 400], "forward": {"rev-vdW-DF2_zero_point_change_to_the_top_eV": -0.08, "rev-vdW-DF2_prefactor_over_the_top_at_300_°C_per_s": "4.7e+12", "log10_rate_constant_per_s": {"rev-vdW-DF2": [9.2, 9.9, 10.3], "r²SCAN+rVV10": [9.5, 10.1, 10.5], "optB88-vdW": [8.5, 9.3, 9.8], "RPBE": [6.4, 7.5, 8.4], "range": [3.1, 2.6, 2.1], "range_without_RPBE": [1.0, 0.8, 0.7]}}, "backward": {"rev-vdW-DF2_zero_point_change_to_the_top_eV": -0.05, "rev-vdW-DF2_prefactor_over_the_top_at_300_°C_per_s": "1.2e+13", "log10_rate_constant_per_s": {"rev-vdW-DF2": [-6.0, -2.6, -0.3], "r²SCAN+rVV10": [-8.0, -4.2, -1.6], "optB88-vdW": [-6.3, -2.9, -0.5], "RPBE": [-5.0, -1.8, 0.4], "range": [3.0, 2.4, 2.0], "range_without_RPBE": [2.0, 1.6, 1.3]}}, "from_the_gas": {"about": "Of an ideal gas that is trapped at every collision, and then either leaves or takes this step, on 15 sites a nm². It assumes a free way to where the path begins, which may be a ready hole in the layer, so the real chance may be orders of magnitude lower.", "collisions_per_site_and_s_at_10_Pa": [6500.0, 5900.0, 5400.0], "log10_chance_per_collision_if_the_way_in_is_free": {"rev-vdW-DF2": [0.0, 0.0, 0.0], "r²SCAN+rVV10": [0.0, 0.0, 0.0], "optB88-vdW": [0.0, 0.0, 0.0], "RPBE": [-12.9, -11.2, -9.9], "range": [12.9, 11.2, 9.9], "range_without_RPBE": [0.0, 0.0, 0.0]}}}, "in_rev-vdW-DF2": {"apart": {"CH3CH2I*": "I to 1 Rh", "C2H5*": "C to 1 Rh", "I*": "I to 3 Rh"}, "along_the_path": {"before": {"eV_against_the_top_on_the_structures_mesh": -0.41, "parting_C5–I8_Å": 2.27, "bonded": "I to 3 Rh"}, "top": {"eV_against_the_top_on_the_structures_mesh": 0.0, "parting_C5–I8_Å": 2.71, "bonded": "I to 3 Rh"}, "after": {"eV_against_the_top_on_the_structures_mesh": -1.29, "parting_C5–I8_Å": 3.73, "bonded": "C to 1 Rh; I to 3 Rh"}}, "at_the_top": {"bonds_to_the_slab_Å": {"I8–Rh(s)": [2.56, 2.67, 2.84]}, "own_bonds_Å": {"C1–H2": 1.1, "C1–H3": 1.11, "C1–H4": 1.1, "C1–C5": 1.49, "C5–H6": 1.09, "C5–H7": 1.11}, "bader_charge_e": 0.09, "bader_charges_e": {"C1": 0.03, "H2": -0.01, "H3": 0.03, "H4": 0.02, "C5": -0.14, "H6": 0.03, "H7": 0.05, "I8": 0.07}, "work_function_eV": {"the_layer_alone": 4.37, "with_it": 4.13}, "wavenumbers_cm-1": "278i 41 63 83 95 122 146 192 223 513 788 835 962 1052 1147 1335 1363 1400 1425 2839 2894 2949 2997 3067", "to_the_nearest_spectators_Å": ["H4–H(l) 2.06", "H7–O(l) 2.41", "I8–H(l) 2.88"], "structure_Å": "C1 0.00 0.00 3.50; H2 -0.03 -0.73 4.32; H3 0.19 1.01 3.92; H4 0.87 -0.23 2.86; C5 -1.25 0.02 2.68; H6 -2.21 -0.16 3.16; H7 -1.30 0.84 1.95; I8 -1.27 -2.60 1.98; Rh(s) -1.14 -4.49 -0.14; Rh(s) -2.53 -2.11 -0.20; Rh(s) 0.27 -2.13 -0.15; H(l) 2.71 0.67 2.63; O(l) 0.08 2.81 1.91; H(l) 0.46 -4.85 2.47"}}, "notes": ["Some of the clean face's values are from a cell of another width.", "In RPBE the reactant lies above the free molecule at this structure, so barriers and rates from that state mean little there."], "doubts": ["The barrier to getting through the layer from the gas has no estimate here, and may be what limits this step."], "run_times": ["a search for a fragment's layers with the learned potential PET-MAD (226 atoms): 5,466 s on 16 vCPUs (AMD EPYC).", "anneals by molecular dynamics, and relaxations with a learned potential, and not DFT (142 atoms): 129 s on one shared H100.", "relaxations with a learned potential, and not DFT (142 atoms): 2 s on one shared H100.", "rev-vdW-DF2 relaxation of a slab in our DFT code, 4 runs (142 atoms): 173 to 250 s each on 16 vCPUs (AMD EPYC).", "a run of our DFT code that needed more memory (142 atoms): 953 s on 16 vCPUs (AMD EPYC).", "rev-vdW-DF2 single point on a slab in our DFT code, with a search for lower electronic states (142 atoms): 484 s on 32 vCPUs (AMD EPYC).", "a search for a fragment's poses with the learned potential PET-MAD (108 atoms): 525 s on 16 vCPUs (Intel Xeon).", "a search for a step's saddles with the learned potential PET-MAD, 2 runs (108 to 150 atoms): 1,770 to 2,549 s each on 16 vCPUs (AMD EPYC).", "a search for a fragment's poses among spectators with the learned potential PET-MAD (150 atoms): 650 s on 16 vCPUs (Intel Xeon).", "rev-vdW-DF2 search for a saddle and its ends in our DFT code, with the learned potential PET-MAD choosing the steps (150 atoms): 2,756 s on 16 vCPUs (AMD EPYC).", "rev-vdW-DF2 single point on a slab in our DFT code, with a search for lower electronic states, 3 runs (142 to 150 atoms): 87 to 2,116 s each on 16 vCPUs (AMD EPYC, Intel Xeon).", "r²SCAN+rVV10 single point on a slab in our DFT code, with a search for lower electronic states, 2 runs (142 to 150 atoms): 516 to 910 s each on 16 vCPUs (AMD EPYC, Intel Xeon).", "optB88-vdW single point on a slab in our DFT code, with a search for lower electronic states, 2 runs (142 to 150 atoms): 153 to 307 s each on 16 vCPUs (AMD EPYC, Intel Xeon).", "RPBE single point on a slab in our DFT code, with a search for lower electronic states, 2 runs (142 to 150 atoms): 125 to 143 s each on 16 vCPUs (AMD EPYC).", "rev-vdW-DF2 force constants of an adsorbate by finite differences in our DFT code, 2 runs (150 atoms): 1,137 to 2,121 s each on 16 vCPUs (AMD EPYC, Intel Xeon)."]}